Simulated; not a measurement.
{"series": "A film of a wurtzite-type crystal (0001), 8 cation planes thick, at the polar bulk's lattice, between Pd(110) electrodes", "what_changes": "the film", "about": "These values are gathered from the members' own records, and the series may have further members that aren't given here. A pair of members is compared in the methods that have both. The methods disagree on it if two put it in opposite orders, each by more than any stated margin, and it's otherwise too close to tell if one is within that margin. Signs are counted likewise. A percentage is null where the mean size is within the margin. Agreement between methods doesn't show that they're right.", "quantities": [{"quantity": "the electron barrier at the top electrode, with the polarisation pointing towards it, with HSE06's band edges, in eV", "methods_and_checks": ["Each is a shorted, periodic stack at 0 K, relaxed in r²SCAN+rVV10 in VASP from one domain, with interfaces that the learned potential PET-MAD proposed. The other methods are single points on that structure. The electrodes are strained onto the film, by amounts and in cells that can differ between members. An alloy is one ordered arrangement. A stack with an electrode of pure Fe, Co or Ni has collinear spin, and any other has no spin, even if it's magnetic. A barrier is the distance from the Fermi level to the film's band edge, extrapolated to its outermost cations along the straight line of the electrostatic potential at its middle's atoms, whose slope is the field. In a polar (001) fluorite that line is fitted with a tail from each face, which falls to 31% a plane, so its field is the one that the middle would have without the faces' distortions. The values with HSE06's edges are r²SCAN+rVV10's, moved by HSE06's shift of the edge in the film's bulk, so for one bulk their changes are r²SCAN+rVV10's own. These ideal interfaces miss our marks against measured ones, which are rough, oxidised and full of defects. Our 52 barriers with HSE06's edges are a mean of 0.6 eV (28%) off, counting three that we couldn't calculate as wholly wrong, and their changes between electrodes 0.47 eV (94%), with 71% of signs right. In GaN the Fermi level always came out too near the valence band, by up to 1.2 eV. In our own tests, HSE06 in the whole stack differed from its edges alone by a mean of 0.15 eV, and by up to 0.7 (25%). An electrode twice as thick moved two stacks' barriers by up to 0.07 eV (3%), and Quantum ESPRESSO matched VASP's PBEsol barriers to a mean of 0.01 eV (under 1%). Faces of nearly the same energy can have very different barriers, and the search can miss a lower one. Between HfO₂, Hf₀.₅Zr₀.₅O₂ and ZrO₂ on one electrode, beyond the usual shift between those films, 30% of the barriers differed by over 0.25 eV (14% of their mean), and the worst by 2.5 eV, which can reverse the change on switching. So such a difference may come from the face that was found, and not from the film or electrode."], "members": [{"member": "AlN", "note": "Its cell has 42 Å², with an electrode strained by up to 3%.", "HSE06's edges on r²SCAN+rVV10's line-up": 3.04}, {"member": "Al₀.₆₇Sc₀.₃₃N", "note": "Its cell has 83 Å², with an electrode strained by up to 6%. It has doubts on a distorted electrode.", "HSE06's edges on r²SCAN+rVV10's line-up": 1.77}]}, {"quantity": "the electron barrier at the top electrode, with the polarisation pointing towards it, in eV", "methods_and_checks": ["Each is a shorted, periodic stack at 0 K, relaxed in r²SCAN+rVV10 in VASP from one domain, with interfaces that the learned potential PET-MAD proposed. The other methods are single points on that structure. The electrodes are strained onto the film, by amounts and in cells that can differ between members. An alloy is one ordered arrangement. A stack with an electrode of pure Fe, Co or Ni has collinear spin, and any other has no spin, even if it's magnetic. A barrier is the distance from the Fermi level to the film's band edge, extrapolated to its outermost cations along the straight line of the electrostatic potential at its middle's atoms, whose slope is the field. In a polar (001) fluorite that line is fitted with a tail from each face, which falls to 31% a plane, so its field is the one that the middle would have without the faces' distortions. These ideal interfaces miss our marks against measured ones, which are rough, oxidised and full of defects. Our 52 barriers with HSE06's edges are a mean of 0.6 eV (28%) off, counting three that we couldn't calculate as wholly wrong, and their changes between electrodes 0.47 eV (94%), with 71% of signs right. In GaN the Fermi level always came out too near the valence band, by up to 1.2 eV. In our own tests, HSE06 in the whole stack differed from its edges alone by a mean of 0.15 eV, and by up to 0.7 (25%). An electrode twice as thick moved two stacks' barriers by up to 0.07 eV (3%), and Quantum ESPRESSO matched VASP's PBEsol barriers to a mean of 0.01 eV (under 1%). Faces of nearly the same energy can have very different barriers, and the search can miss a lower one. Between HfO₂, Hf₀.₅Zr₀.₅O₂ and ZrO₂ on one electrode, beyond the usual shift between those films, 30% of the barriers differed by over 0.25 eV (14% of their mean), and the worst by 2.5 eV, which can reverse the change on switching. So such a difference may come from the face that was found, and not from the film or electrode."], "members": [{"member": "AlN", "note": "Its cell has 42 Å², with an electrode strained by up to 3%.", "r²SCAN+rVV10": 2.95, "PBEsol": 2.46, "LDA": 2.56, "RPBE": 2.53, "TASK": 3.78}, {"member": "Al₀.₆₇Sc₀.₃₃N", "note": "Its cell has 83 Å², with an electrode strained by up to 6%. It has doubts on a distorted electrode.", "r²SCAN+rVV10": 1.43, "PBEsol": 1.16, "LDA": 1.12, "RPBE": 1.25, "TASK": 1.85}], "agreement": {"margin": 0.05, "all methods": {"on_each_member's_sign": {"agree": 2, "disagree": 0}, "on_each_pair's_order": {"agree": 1, "disagree": 0}}, "PBEsol against r²SCAN+rVV10": {"on_each_member's_sign": {"agree": 2, "disagree": 0}, "on_each_pair's_order": {"agree": 1, "disagree": 0}, "mean_difference": -0.38, "mean_absolute_difference_as_percent_of_the_mean_size": 17.4, "mean_absolute_difference_in_changes_between_members_as_percent_of_their_mean_size": 14.5}, "LDA against r²SCAN+rVV10": {"on_each_member's_sign": {"agree": 2, "disagree": 0}, "on_each_pair's_order": {"agree": 1, "disagree": 0}, "mean_difference": -0.35, "mean_absolute_difference_as_percent_of_the_mean_size": 16.0, "mean_absolute_difference_in_changes_between_members_as_percent_of_their_mean_size": 5.3}, "RPBE against r²SCAN+rVV10": {"on_each_member's_sign": {"agree": 2, "disagree": 0}, "on_each_pair's_order": {"agree": 1, "disagree": 0}, "mean_difference": -0.3, "mean_absolute_difference_as_percent_of_the_mean_size": 13.7, "mean_absolute_difference_in_changes_between_members_as_percent_of_their_mean_size": 15.8}, "TASK against r²SCAN+rVV10": {"on_each_member's_sign": {"agree": 2, "disagree": 0}, "on_each_pair's_order": {"agree": 1, "disagree": 0}, "mean_difference": 0.625, "mean_absolute_difference_as_percent_of_the_mean_size": 28.5, "mean_absolute_difference_in_changes_between_members_as_percent_of_their_mean_size": 27.0}}}, {"quantity": "the electron barrier at the top electrode, with the polarisation pointing away from it, with HSE06's band edges, in eV", "methods_and_checks": ["Each is a shorted, periodic stack at 0 K, relaxed in r²SCAN+rVV10 in VASP from one domain, with interfaces that the learned potential PET-MAD proposed. The other methods are single points on that structure. The electrodes are strained onto the film, by amounts and in cells that can differ between members. An alloy is one ordered arrangement. A stack with an electrode of pure Fe, Co or Ni has collinear spin, and any other has no spin, even if it's magnetic. A barrier is the distance from the Fermi level to the film's band edge, extrapolated to its outermost cations along the straight line of the electrostatic potential at its middle's atoms, whose slope is the field. In a polar (001) fluorite that line is fitted with a tail from each face, which falls to 31% a plane, so its field is the one that the middle would have without the faces' distortions. The values with HSE06's edges are r²SCAN+rVV10's, moved by HSE06's shift of the edge in the film's bulk, so for one bulk their changes are r²SCAN+rVV10's own. These ideal interfaces miss our marks against measured ones, which are rough, oxidised and full of defects. Our 52 barriers with HSE06's edges are a mean of 0.6 eV (28%) off, counting three that we couldn't calculate as wholly wrong, and their changes between electrodes 0.47 eV (94%), with 71% of signs right. In GaN the Fermi level always came out too near the valence band, by up to 1.2 eV. In our own tests, HSE06 in the whole stack differed from its edges alone by a mean of 0.15 eV, and by up to 0.7 (25%). An electrode twice as thick moved two stacks' barriers by up to 0.07 eV (3%), and Quantum ESPRESSO matched VASP's PBEsol barriers to a mean of 0.01 eV (under 1%). Faces of nearly the same energy can have very different barriers, and the search can miss a lower one. Between HfO₂, Hf₀.₅Zr₀.₅O₂ and ZrO₂ on one electrode, beyond the usual shift between those films, 30% of the barriers differed by over 0.25 eV (14% of their mean), and the worst by 2.5 eV, which can reverse the change on switching. So such a difference may come from the face that was found, and not from the film or electrode."], "members": [{"member": "AlN", "note": "Its cell has 42 Å², with an electrode strained by up to 3%.", "HSE06's edges on r²SCAN+rVV10's line-up": 3.9}, {"member": "Al₀.₆₇Sc₀.₃₃N", "note": "Its cell has 83 Å², with an electrode strained by up to 6%. It has doubts on a distorted electrode.", "HSE06's edges on r²SCAN+rVV10's line-up": 2.54}]}, {"quantity": "the electron barrier at the top electrode, with the polarisation pointing away from it, in eV", "methods_and_checks": ["Each is a shorted, periodic stack at 0 K, relaxed in r²SCAN+rVV10 in VASP from one domain, with interfaces that the learned potential PET-MAD proposed. The other methods are single points on that structure. The electrodes are strained onto the film, by amounts and in cells that can differ between members. An alloy is one ordered arrangement. A stack with an electrode of pure Fe, Co or Ni has collinear spin, and any other has no spin, even if it's magnetic. A barrier is the distance from the Fermi level to the film's band edge, extrapolated to its outermost cations along the straight line of the electrostatic potential at its middle's atoms, whose slope is the field. In a polar (001) fluorite that line is fitted with a tail from each face, which falls to 31% a plane, so its field is the one that the middle would have without the faces' distortions. These ideal interfaces miss our marks against measured ones, which are rough, oxidised and full of defects. Our 52 barriers with HSE06's edges are a mean of 0.6 eV (28%) off, counting three that we couldn't calculate as wholly wrong, and their changes between electrodes 0.47 eV (94%), with 71% of signs right. In GaN the Fermi level always came out too near the valence band, by up to 1.2 eV. In our own tests, HSE06 in the whole stack differed from its edges alone by a mean of 0.15 eV, and by up to 0.7 (25%). An electrode twice as thick moved two stacks' barriers by up to 0.07 eV (3%), and Quantum ESPRESSO matched VASP's PBEsol barriers to a mean of 0.01 eV (under 1%). Faces of nearly the same energy can have very different barriers, and the search can miss a lower one. Between HfO₂, Hf₀.₅Zr₀.₅O₂ and ZrO₂ on one electrode, beyond the usual shift between those films, 30% of the barriers differed by over 0.25 eV (14% of their mean), and the worst by 2.5 eV, which can reverse the change on switching. So such a difference may come from the face that was found, and not from the film or electrode."], "members": [{"member": "AlN", "note": "Its cell has 42 Å², with an electrode strained by up to 3%.", "r²SCAN+rVV10": 3.81, "PBEsol": 3.28, "LDA": 3.39, "RPBE": 3.35, "TASK": 4.76}, {"member": "Al₀.₆₇Sc₀.₃₃N", "note": "Its cell has 83 Å², with an electrode strained by up to 6%. It has doubts on a distorted electrode.", "r²SCAN+rVV10": 2.2, "PBEsol": 1.86, "LDA": 1.83, "RPBE": 1.97, "TASK": 2.74}], "agreement": {"margin": 0.05, "all methods": {"on_each_member's_sign": {"agree": 2, "disagree": 0}, "on_each_pair's_order": {"agree": 1, "disagree": 0}}, "PBEsol against r²SCAN+rVV10": {"on_each_member's_sign": {"agree": 2, "disagree": 0}, "on_each_pair's_order": {"agree": 1, "disagree": 0}, "mean_difference": -0.435, "mean_absolute_difference_as_percent_of_the_mean_size": 14.5, "mean_absolute_difference_in_changes_between_members_as_percent_of_their_mean_size": 11.8}, "LDA against r²SCAN+rVV10": {"on_each_member's_sign": {"agree": 2, "disagree": 0}, "on_each_pair's_order": {"agree": 1, "disagree": 0}, "mean_difference": -0.395, "mean_absolute_difference_as_percent_of_the_mean_size": 13.1, "mean_absolute_difference_in_changes_between_members_as_percent_of_their_mean_size": 3.1}, "RPBE against r²SCAN+rVV10": {"on_each_member's_sign": {"agree": 2, "disagree": 0}, "on_each_pair's_order": {"agree": 1, "disagree": 0}, "mean_difference": -0.345, "mean_absolute_difference_as_percent_of_the_mean_size": 11.5, "mean_absolute_difference_in_changes_between_members_as_percent_of_their_mean_size": 14.3}, "TASK against r²SCAN+rVV10": {"on_each_member's_sign": {"agree": 2, "disagree": 0}, "on_each_pair's_order": {"agree": 1, "disagree": 0}, "mean_difference": 0.745, "mean_absolute_difference_as_percent_of_the_mean_size": 24.8, "mean_absolute_difference_in_changes_between_members_as_percent_of_their_mean_size": 25.5}}}, {"quantity": "the upward polarisation in the film's middle, as a share of the bulk's at the same strain, after relaxing from the upward state", "methods_and_checks": ["Each is a shorted, periodic stack at 0 K, relaxed in r²SCAN+rVV10 in VASP from one domain, with interfaces that the learned potential PET-MAD proposed. The other methods are single points on that structure. The electrodes are strained onto the film, by amounts and in cells that can differ between members. An alloy is one ordered arrangement. A stack with an electrode of pure Fe, Co or Ni has collinear spin, and any other has no spin, even if it's magnetic. The barriers' changes on switching also miss our mark. Eight are a mean of 0.7 eV (130%) from measured ones, which is worse than guessing no change. SrRuO₃'s screening length on BaTiO₃ is 2.1 and 3.4 times two measured ones. An electrode twice as thick moved two stacks' changes by 0.05 eV (14 and 10%). Faces of nearly the same energy can have very different barriers, and the search can miss a lower one. Between HfO₂, Hf₀.₅Zr₀.₅O₂ and ZrO₂ on one electrode, beyond the usual shift between those films, 30% of the barriers differed by over 0.25 eV (14% of their mean), and the worst by 2.5 eV, which can reverse the change on switching. So such a difference may come from the face that was found, and not from the film or electrode."], "members": [{"member": "AlN", "note": "Its cell has 42 Å², with an electrode strained by up to 3%.", "r²SCAN+rVV10": 0.98}, {"member": "Al₀.₆₇Sc₀.₃₃N", "note": "Its cell has 83 Å², with an electrode strained by up to 6%. It has doubts on a distorted electrode.", "r²SCAN+rVV10": 0.94}]}, {"quantity": "the top electrode's electron barrier with the polarisation pointing away from it, less that with it pointing towards it, in eV", "methods_and_checks": ["Each is a shorted, periodic stack at 0 K, relaxed in r²SCAN+rVV10 in VASP from one domain, with interfaces that the learned potential PET-MAD proposed. The other methods are single points on that structure. The electrodes are strained onto the film, by amounts and in cells that can differ between members. An alloy is one ordered arrangement. A stack with an electrode of pure Fe, Co or Ni has collinear spin, and any other has no spin, even if it's magnetic. A barrier is the distance from the Fermi level to the film's band edge, extrapolated to its outermost cations along the straight line of the electrostatic potential at its middle's atoms, whose slope is the field. In a polar (001) fluorite that line is fitted with a tail from each face, which falls to 31% a plane, so its field is the one that the middle would have without the faces' distortions. A cubic electrode on a perovskite starts from one registry in both polarities, and otherwise each polarity has its own lowest interfaces. A change in their bonding can outweigh the imperfect screening, and reverse the sign. The barriers' changes on switching also miss our mark. Eight are a mean of 0.7 eV (130%) from measured ones, which is worse than guessing no change. SrRuO₃'s screening length on BaTiO₃ is 2.1 and 3.4 times two measured ones. An electrode twice as thick moved two stacks' changes by 0.05 eV (14 and 10%). Faces of nearly the same energy can have very different barriers, and the search can miss a lower one. Between HfO₂, Hf₀.₅Zr₀.₅O₂ and ZrO₂ on one electrode, beyond the usual shift between those films, 30% of the barriers differed by over 0.25 eV (14% of their mean), and the worst by 2.5 eV, which can reverse the change on switching. So such a difference may come from the face that was found, and not from the film or electrode."], "members": [{"member": "AlN", "note": "Its cell has 42 Å², with an electrode strained by up to 3%.", "r²SCAN+rVV10": 0.86, "PBEsol": 0.82, "LDA": 0.83, "RPBE": 0.82, "TASK": 0.98}, {"member": "Al₀.₆₇Sc₀.₃₃N", "note": "Its cell has 83 Å², with an electrode strained by up to 6%. It has doubts on a distorted electrode.", "r²SCAN+rVV10": 0.78, "PBEsol": 0.7, "LDA": 0.71, "RPBE": 0.72, "TASK": 0.88}], "agreement": {"margin": 0.05, "all methods": {"on_each_member's_sign": {"agree": 2, "disagree": 0}, "on_each_pair's_order": {"agree": 1, "disagree": 0}}, "PBEsol against r²SCAN+rVV10": {"on_each_member's_sign": {"agree": 2, "disagree": 0}, "on_each_pair's_order": {"agree": 1, "disagree": 0}, "mean_difference": -0.06, "mean_absolute_difference_as_percent_of_the_mean_size": 7.3, "mean_absolute_difference_in_changes_between_members_as_percent_of_their_mean_size": 50.0}, "LDA against r²SCAN+rVV10": {"on_each_member's_sign": {"agree": 2, "disagree": 0}, "on_each_pair's_order": {"agree": 1, "disagree": 0}, "mean_difference": -0.05, "mean_absolute_difference_as_percent_of_the_mean_size": 6.1, "mean_absolute_difference_in_changes_between_members_as_percent_of_their_mean_size": 50.0}, "RPBE against r²SCAN+rVV10": {"on_each_member's_sign": {"agree": 2, "disagree": 0}, "on_each_pair's_order": {"agree": 1, "disagree": 0}, "mean_difference": -0.05, "mean_absolute_difference_as_percent_of_the_mean_size": 6.1, "mean_absolute_difference_in_changes_between_members_as_percent_of_their_mean_size": 25.0}, "TASK against r²SCAN+rVV10": {"on_each_member's_sign": {"agree": 2, "disagree": 0}, "on_each_pair's_order": {"agree": 1, "disagree": 0}, "mean_difference": 0.11, "mean_absolute_difference_as_percent_of_the_mean_size": 13.4, "mean_absolute_difference_in_changes_between_members_as_percent_of_their_mean_size": 25.0}}}, {"quantity": "the top electrode's effective screening length, in Å", "methods_and_checks": ["Each is a shorted, periodic stack at 0 K, relaxed in r²SCAN+rVV10 in VASP from one domain, with interfaces that the learned potential PET-MAD proposed. The other methods are single points on that structure. The electrodes are strained onto the film, by amounts and in cells that can differ between members. An alloy is one ordered arrangement. A stack with an electrode of pure Fe, Co or Ni has collinear spin, and any other has no spin, even if it's magnetic. A barrier is the distance from the Fermi level to the film's band edge, extrapolated to its outermost cations along the straight line of the electrostatic potential at its middle's atoms, whose slope is the field. In a polar (001) fluorite that line is fitted with a tail from each face, which falls to 31% a plane, so its field is the one that the middle would have without the faces' distortions. The effective screening length is ε₀ times the barrier's change on switching, over the displacement field's. A cubic electrode on a perovskite starts from one registry in both polarities, and otherwise each polarity has its own lowest interfaces. A change in their bonding can outweigh the imperfect screening, and reverse the sign. The barriers' changes on switching also miss our mark. Eight are a mean of 0.7 eV (130%) from measured ones, which is worse than guessing no change. SrRuO₃'s screening length on BaTiO₃ is 2.1 and 3.4 times two measured ones. An electrode twice as thick moved two stacks' changes by 0.05 eV (14 and 10%). Faces of nearly the same energy can have very different barriers, and the search can miss a lower one. Between HfO₂, Hf₀.₅Zr₀.₅O₂ and ZrO₂ on one electrode, beyond the usual shift between those films, 30% of the barriers differed by over 0.25 eV (14% of their mean), and the worst by 2.5 eV, which can reverse the change on switching. So such a difference may come from the face that was found, and not from the film or electrode."], "members": [{"member": "AlN", "note": "Its cell has 42 Å², with an electrode strained by up to 3%.", "r²SCAN+rVV10": 0.029}, {"member": "Al₀.₆₇Sc₀.₃₃N", "note": "Its cell has 83 Å², with an electrode strained by up to 6%. It has doubts on a distorted electrode.", "r²SCAN+rVV10": 0.035}]}, {"quantity": "the field along the polarisation, in MV/cm", "methods_and_checks": ["Each is a shorted, periodic stack at 0 K, relaxed in r²SCAN+rVV10 in VASP from one domain, with interfaces that the learned potential PET-MAD proposed. The other methods are single points on that structure. The electrodes are strained onto the film, by amounts and in cells that can differ between members. An alloy is one ordered arrangement. A stack with an electrode of pure Fe, Co or Ni has collinear spin, and any other has no spin, even if it's magnetic. A barrier is the distance from the Fermi level to the film's band edge, extrapolated to its outermost cations along the straight line of the electrostatic potential at its middle's atoms, whose slope is the field. In a polar (001) fluorite that line is fitted with a tail from each face, which falls to 31% a plane, so its field is the one that the middle would have without the faces' distortions. A cubic electrode on a perovskite starts from one registry in both polarities, and otherwise each polarity has its own lowest interfaces. A change in their bonding can outweigh the imperfect screening, and reverse the sign. The barriers' changes on switching also miss our mark. Eight are a mean of 0.7 eV (130%) from measured ones, which is worse than guessing no change. SrRuO₃'s screening length on BaTiO₃ is 2.1 and 3.4 times two measured ones. An electrode twice as thick moved two stacks' changes by 0.05 eV (14 and 10%). Faces of nearly the same energy can have very different barriers, and the search can miss a lower one. Between HfO₂, Hf₀.₅Zr₀.₅O₂ and ZrO₂ on one electrode, beyond the usual shift between those films, 30% of the barriers differed by over 0.25 eV (14% of their mean), and the worst by 2.5 eV, which can reverse the change on switching. So such a difference may come from the face that was found, and not from the film or electrode."], "members": [{"member": "AlN", "note": "Its cell has 42 Å², with an electrode strained by up to 3%.", "r²SCAN+rVV10": -4.96, "PBEsol": -4.68, "LDA": -4.76, "RPBE": -4.71, "TASK": -5.62}, {"member": "Al₀.₆₇Sc₀.₃₃N", "note": "Its cell has 83 Å², with an electrode strained by up to 6%. It has doubts on a distorted electrode.", "r²SCAN+rVV10": -4.48, "PBEsol": -4.06, "LDA": -4.08, "RPBE": -4.16, "TASK": -5.1}], "agreement": {"margin": 0.3, "all methods": {"on_each_member's_sign": {"agree": 2, "disagree": 0}, "on_each_pair's_order": {"agree": 1, "disagree": 0}}, "PBEsol against r²SCAN+rVV10": {"on_each_member's_sign": {"agree": 2, "disagree": 0}, "on_each_pair's_order": {"agree": 1, "disagree": 0}, "mean_difference": 0.35, "mean_absolute_difference_as_percent_of_the_mean_size": 7.4, "mean_absolute_difference_in_changes_between_members_as_percent_of_their_mean_size": 29.2}, "LDA against r²SCAN+rVV10": {"on_each_member's_sign": {"agree": 2, "disagree": 0}, "on_each_pair's_order": {"agree": 1, "disagree": 0}, "mean_difference": 0.3, "mean_absolute_difference_as_percent_of_the_mean_size": 6.4, "mean_absolute_difference_in_changes_between_members_as_percent_of_their_mean_size": 41.7}, "RPBE against r²SCAN+rVV10": {"on_each_member's_sign": {"agree": 2, "disagree": 0}, "on_each_pair's_order": {"agree": 1, "disagree": 0}, "mean_difference": 0.285, "mean_absolute_difference_as_percent_of_the_mean_size": 6.0, "mean_absolute_difference_in_changes_between_members_as_percent_of_their_mean_size": 14.6}, "TASK against r²SCAN+rVV10": {"on_each_member's_sign": {"agree": 2, "disagree": 0}, "on_each_pair's_order": {"agree": 1, "disagree": 0}, "mean_difference": -0.64, "mean_absolute_difference_as_percent_of_the_mean_size": 13.6, "mean_absolute_difference_in_changes_between_members_as_percent_of_their_mean_size": 8.3}}}]}